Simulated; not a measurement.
{"formula": "In3Se4", "space_group": "R-3m", "property": "Raman spectrum", "method": {"name": "harmonic modes at Γ, from force constants by displacements in r²SCAN+rVV10", "program": "The DFT code, with our own scripts for the modes and their symmetries", "known_error": "In our tests on 8 metals, half of 23 measured Raman lines were met within 2.1%, but three were 13 to 15% off."}, "notes": ["Only a few kinds of bond are examined in naming a mode's motion, so it may also stretch others.", "The lines' areas aren't calculated.", "The k-points can move a metal's low modes far: in our tests a denser mesh raised one by half in one metal, and made a large imaginary one real in another."], "caution": "Some of these results are doubtful; see the notes after them.", "structure": {"cell": {"a": 3.997, "c": 38.232}, "sites": [["In", "3a", 0, 0, 0], ["In", "6c", 0, 0, 0.4264], ["Se", "6c", 0, 0, 0.1271], ["Se", "6c", 0, 0, 0.2906]], "relaxed_in": "r²SCAN+rVV10", "starting_structure": "a calculated one from the Materials Cloud three-dimensional crystals database, as copied in the data set Massive Atomic Diversity"}, "values": {"lines_allowed_by_symmetry": 6, "strongest_line_cm-1": null, "strongest_line_percent_of_area": null, "strongest_line_efficiency_1e-9_per_cm_per_sr": null, "total_efficiency_1e-9_per_cm_per_sr": null, "lines": [{"frequency_cm-1": 33, "symmetry": "Eg", "kinetic_energy_and_motion": "In 60%, Se 40%"}, {"frequency_cm-1": 67, "symmetry": "A1g", "kinetic_energy_and_motion": "In 52%, Se 48%"}, {"frequency_cm-1": 110, "symmetry": "Eg", "kinetic_energy_and_motion": "Se 98%; stretches In–Se"}, {"frequency_cm-1": 144, "symmetry": "A1g", "kinetic_energy_and_motion": "Se 96%; stretches In–Se"}, {"frequency_cm-1": 173, "symmetry": "Eg", "kinetic_energy_and_motion": "Se 62%, In 38%; stretches In–Se"}, {"frequency_cm-1": 201, "symmetry": "A1g", "kinetic_energy_and_motion": "Se 56%, In 44%"}], "optical_modes_by_where_symmetry_allows_them": {"Raman": "3A1g + 3Eg", "infrared": "3A2u + 3Eu"}}, "ground_state": {"method": "r²SCAN+rVV10", "program": "dft", "energy_above_hull_meV_per_atom": 11, "magnetic_order": "none"}, "notes_on_the_results": {"notes": ["In r²SCAN+rVV10 the crystal has no gap, so any laser would be in resonance.", "A separate calculation of its harmonic spectrum, by frozen waves, found no imaginary mode at its own wavevectors."]}, "run_times": {"this_property": ["r²SCAN+rVV10 finite-difference Γ-point phonons with their ground state (7 atoms, 675 k-points): 2.8 min on 16 vCPUs (AMD EPYC)."]}}